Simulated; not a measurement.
{"formula": "Ca6HfO8", "space_group": "Fm-3m", "property": "pair of antisites", "of": {"defect": "Ca and Hf on each other's sites", "charge": 0}, "method": {"name": "r²SCAN supercell, relaxed in a fixed cell", "program": "dft", "known_error": "It wasn't checked against measurement; in our tests larger cells changed it by up to 0.52 eV, and may change it by more where the two atoms aren't neighbours or leave their sites."}, "notes": ["Two nearby atoms of unlike elements, from among Ca and Hf, were exchanged in a supercell of 90 atoms that repeats every 11.7 Å, and all atoms were relaxed in the fixed cell.", "Only the neutral defect was calculated, though in a crystal with a gap a charged one may cost less.", "The values leave out spin–orbit coupling.", "The remaining notes are on the crystal's structure and ground state.", "The gap in r²SCAN is typically 20 to 30% too narrow, by our tests."], "values": {"energy_to_exchange_two_nearby_atoms_eV": 2.06}, "structure": {"cell": {"a": 9.529}, "sites": [["Ca", "24d", 0, 0.25, 0.25], ["Hf", "4a", 0, 0, 0], ["O", "8c", 0.25, 0.25, 0.25], ["O", "24e", 0.2202, 0, 0]], "relaxed_in": "r²SCAN", "starting_structure": "a calculated one from the Materials Project"}, "ground_state": {"method": "r²SCAN", "program": "dft", "energy_above_hull_meV_per_atom": 12, "magnetic_order": "none"}, "notes_on_the_results": {"notes": ["The pair is Ca–Hf (3.37 Å), whose exchange takes 2.06 eV.", "The mean distance to the atoms that were nearest to each site goes from 2.39 to 2.15 Å with Hf on Ca's site (6 O, which end at 2.04 to 2.24 Å) and from 2.10 to 2.31 Å with Ca on Hf's site (6 O). The distances that shorten by 0.4 Å or more, to under 3.6 Å, are 2 O–O from 3.77 to 3.19 Å.", "The crystal's gap in r²SCAN is 4.70 eV, and the swap leaves 2.0 electrons in it, about 0.5 eV above the valence band. Further filled levels lie up to about 0.3 eV above the valence band.", "A learned potential (PET-OMat) gave DFT its first guess, and found no other low minimum by pushing the atoms around this pair, leaving aside any in which it goes back."]}, "run_times": {"this_property": ["The learned potential PET-OMat, relaxations of a supercell with an antisite pair (90 atoms, 1 defect position): 22 s on 16 vCPUs (Intel Xeon).", "r²SCAN relaxation in a fixed cell, 2 runs (90 atoms, 5 k-points): 24 s (4 steps) and 39 s (5 steps) on 16 vCPUs (Intel Xeon).", "r²SCAN single point, 3 runs (90 atoms): from 49 s to 75 s (both of those: 5 k-points, spin-polarised) on 16 vCPUs (Intel Xeon), summing to 2.9 min.", "r²SCAN single point, 2 runs (15 atoms): 8 s (30 k-points) and 31 s (108 k-points) on 4 vCPUs (Intel Xeon).", "Together these used 72 vCPU-minutes.", "Its runs, timed or not, include those on the perfect crystal."]}}